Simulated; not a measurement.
{"formula": "La8CoRhIr2", "space_group": "P2/m", "property": "electric field gradients and quadrupole couplings", "method": {"name": "r²SCAN", "program": "dft", "known_error": "These runs use's own PAW data, which differ from the ground state's."}, "notes": ["The gradients are for atoms at rest. Vzz is the tensor's principal value of largest size. A coupling is the size of eQVzz/h, for the isotope's tabulated quadrupole moment Q (Stone, IAEA, INDC(NDS)-0833, 2021). A site's number counts its element's sites in the structure's order.", "Spin–orbit coupling is left out, which can move the gradients at and beside Ir. In our tests it moved some heavy elements' by next to nothing, and Bi's in Bi₂Se₃ by over half.", "The remaining notes are on the crystal's structure and ground state.", "r²SCAN puts the magnetic metals Cr, Fe and Co too low in energy beside many of their compounds, so one that has been made can seem unstable, most of all where that element is among its competing phases."], "caution": "Some of these results are doubtful; see the notes after them.", "values": {"sites": {"La1": {"Vzz_1e21_V_per_m2": -6.12, "asymmetry": 0.99, "isotope": "139La", "quadrupole_coupling_size_MHz": 30.5, "highest_NQR_line_MHz": 5.85}, "La2": {"Vzz_1e21_V_per_m2": 6.04, "asymmetry": 0.71, "isotope": "139La", "quadrupole_coupling_size_MHz": 30.1, "highest_NQR_line_MHz": 6.1}, "La3": {"Vzz_1e21_V_per_m2": 1.94, "asymmetry": 0.52, "isotope": "139La", "quadrupole_coupling_size_MHz": 9.68, "highest_NQR_line_MHz": 2.01}, "Co": {"Vzz_1e21_V_per_m2": -6.56, "asymmetry": 0.29, "isotope": "59Co", "quadrupole_coupling_size_MHz": 66.6, "highest_NQR_line_MHz": 14.2}, "Rh": {"Vzz_1e21_V_per_m2": 8.0, "asymmetry": 0.86}, "Ir": {"Vzz_1e21_V_per_m2": -18.2, "asymmetry": 0.6, "Vzz_axis": "towards a neighbouring La", "isotope": "191Ir", "quadrupole_coupling_size_MHz": 360, "highest_NQR_line_MHz": 191}}}, "structure": {"cell": {"a": 6.791, "b": 8.504, "c": 6.829, "beta": 91.46}, "sites": [["La", "2m", 0.2951, 0, 0.6846], ["La", "2n", 0.2965, 0.5, 0.6802], ["La", "4o", 0.1986, 0.2404, 0.1779], ["Co", "1a", 0, 0, 0], ["Rh", "1b", 0, 0.5, 0], ["Ir", "2l", 0.5, 0.2495, 0.5]], "relaxed_in": "r²SCAN", "starting_structure": "a calculated one from the Alexandria database"}, "ground_state": {"method": "r²SCAN", "program": "dft", "energy_above_hull_meV_per_atom": 46, "magnetic_order": "none"}, "notes_on_the_results": {"notes": ["By Löwdin's projections in the DFT code, Ir's d orbitals hold 8.10 electrons, and dxy + dx²−y² − (dxz + dyz)/2 − dz² is +0.01, with z along the axis of Vzz. These counts move charge from anions to cations, so they compare only between sites with like neighbours, and to about 0.03 electron. A positive imbalance makes Vzz more positive, but uneven p orbitals, which aren't counted, often outweigh it.", "The gradient at Ir is less sure than the known error says.", "At La1, La2, La3, Co and Rh, a coarser mesh of k-points may change the gradient by up to a quarter, or by 0.04 × 10²¹ V/m² where it is small.", "Where the asymmetry is near 1, Vzz's sign and axis say little."]}, "run_times": {"this_property": ["r²SCAN single point with electric field gradients (12 atoms, 490 k-points): 4.0 min on 4 vCPUs (Intel Xeon).", "r²SCAN single point with electric field gradients on a coarser k-mesh as a check (12 atoms, 216 k-points): 2.5 min on 4 vCPUs (Intel Xeon).", "r²SCAN single point (12 atoms, 216 k-points): 32 s on 16 vCPUs (AMD EPYC).", "Together these used 35 vCPU-minutes."]}}